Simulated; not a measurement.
{"material": "amorphous La₅₃Ti₃₅Y₁₂ oxide", "nominal_atomic_percent": {"La": 19.81, "O": 62.62, "Ti": 13.08, "Y": 4.49}, "how_its_cells_were_made": "The learned potential PET-MAD-S 1.6 cooled 6 melts of about 99 atoms (starting temperature 3900 to 4400 K) at 85 to 97 K/ps, with its pressure corrected to DFT's, to 45% of their starting temperature, and then to 300 K in a few ps. VASP, in r²SCAN+rVV10 without spin, then relaxed each glass's atoms and volume at 0 K. Springs kept the hot anions from pairing. So fast a quench leaves more disorder than a real glass has, and the composition may really crystallise or unmix.", "cell": "Number 1 of 6. One cell's values scatter about the glass's.", "atoms_in_the_cell": {"La": 20, "O": 62, "Ti": 13, "Y": 4}, "structure": {"method": "A learned potential's quench, last relaxed in r²SCAN+rVV10 by our DFT code.", "cubic_cell_side_angstrom": 11.35, "positions_angstrom": {"La": [[11.23, 10.69, 5.68], [5.58, 10.11, 4.76], [5.2, 6.24, 7.07], [0.38, 5.97, 1.8], [3.95, 7.54, 10.68], [0.17, 2.42, 3.06], [8.43, 4.89, 3.75], [2.2, 0.2, 9.35], [10.35, 8.36, 9.63], [3.82, 7.01, 3.41], [2.49, 10.62, 2.67], [0.23, 2.73, 7.05], [0.0, 7.1, 5.39], [2.81, 3.1, 0.98], [8.15, 0.57, 8.44], [1.38, 5.72, 8.7], [8.82, 5.15, 7.68], [5.54, 2.17, 3.22], [6.97, 8.52, 1.89], [5.18, 11.32, 0.25]], "O": [[4.0, 5.11, 5.15], [3.55, 2.03, 10.3], [10.95, 8.09, 0.77], [9.86, 1.01, 6.81], [7.88, 2.43, 3.73], [5.99, 11.03, 9.33], [0.66, 3.78, 0.96], [5.87, 9.1, 11.32], [0.37, 10.28, 10.38], [4.45, 9.21, 2.94], [8.77, 9.89, 9.04], [0.4, 9.26, 3.87], [1.05, 4.99, 6.3], [3.1, 4.84, 10.48], [4.02, 1.13, 1.91], [1.45, 7.7, 10.21], [9.03, 6.33, 5.52], [7.68, 6.31, 1.65], [1.72, 6.15, 3.97], [1.72, 0.59, 4.5], [9.56, 9.0, 5.9], [6.97, 1.53, 0.6], [4.62, 1.41, 5.13], [10.17, 7.26, 3.14], [1.44, 1.16, 1.42], [1.43, 0.6, 7.19], [6.5, 11.19, 2.8], [9.56, 3.45, 5.78], [2.89, 10.08, 0.08], [7.25, 1.45, 6.36], [4.1, 1.07, 7.71], [1.25, 8.84, 6.58], [0.49, 1.56, 10.25], [5.91, 4.55, 2.99], [7.82, 4.93, 9.83], [4.13, 4.18, 8.05], [4.12, 7.98, 5.61], [5.03, 6.57, 1.31], [10.28, 5.57, 11.11], [5.39, 3.88, 0.15], [3.05, 7.11, 7.88], [6.96, 8.11, 4.44], [9.88, 0.84, 4.15], [6.09, 2.74, 9.22], [8.7, 2.28, 9.94], [7.54, 7.34, 7.47], [6.3, 9.87, 7.03], [3.64, 10.47, 6.12], [3.68, 9.6, 8.58], [7.95, 4.08, 0.82], [8.31, 7.6, 10.66], [0.45, 10.24, 1.54], [10.72, 6.75, 7.98], [6.77, 4.51, 6.57], [10.14, 1.41, 1.06], [10.48, 4.42, 3.15], [5.49, 7.04, 9.25], [11.0, 3.98, 8.77], [2.4, 2.8, 5.97], [8.98, 9.84, 2.2], [2.29, 3.58, 3.32], [2.22, 7.83, 1.54]], "Ti": [[4.36, 3.61, 9.75], [8.16, 7.92, 5.85], [7.21, 2.97, 10.77], [0.15, 0.42, 0.36], [1.34, 8.9, 0.28], [2.89, 1.0, 5.92], [3.0, 8.68, 6.91], [6.16, 5.13, 1.35], [10.56, 8.92, 2.46], [8.52, 5.85, 11.23], [4.91, 10.76, 7.85], [8.78, 1.86, 5.4], [2.36, 4.52, 4.96]], "Y": [[8.44, 0.67, 2.32], [5.49, 2.78, 6.92], [10.49, 3.28, 10.8], [6.9, 8.71, 9.28]]}}, "density": {"method": "The volume that VASP's r²SCAN+rVV10 gave after the learned potential's quench.", "known_error": "It was 4% from the measured density (root mean square) in 45 oxide glasses and dense films.", "g_per_cm3": 5.39}, "thermal_conductivity": {"method": "Calculated by the harmonic theory of Allen and Feldman, in r²SCAN+rVV10 without spin, by our plane-wave PAW DFT code. That relaxed the cell's atoms again at its volume, to 0.003 eV/Å, and found its force constants by perturbation theory, at 500 eV and Γ. They were interpolated to 4×4×4 wavevectors, with the long-ranged forces of the Born charges. A mode's diffusivity sums its couplings to the others by the heat flux, and we gave that sum's delta function a Gaussian's standard deviation of 0.98 meV, which is four spacings of the lower half of the modes. The modes have Bose–Einstein statistics, and the structure is frozen at every temperature. Anharmonicity, the long free paths of sound waves, any electrons' heat and a film's interfaces are left out.", "known_error": "It usually reads low, and it failed its check on films. For about 55 bulk oxide glasses at room temperature, it gave a median 0.8 of the measured value, and 0.65 to 1.1 for eight in ten. About a quarter of those were measured as diffusivities, which we multiplied by our own heat capacities. For 19 oxide and nitride films the median was 0.8 too, but that range was 0.5 to 1.6, and it predicted the changes between one laboratory's films no better than assuming none. In–Zn and In–Ga–Zn oxides read 0.45 to 0.75, and no oxide of Hf or Zr could be checked. Other temperatures are nearly unchecked, and the cold values can be much lower still, as Si₃N₄'s was at 100 K.", "cautions": ["Some of these results are doubtful; see the notes after them."], "at_300_k_w_per_m_k": 0.775, "along_x_y_and_z_at_300_k_w_per_m_k": [0.775, 0.854, 0.698], "by_temperature_w_per_m_k": {"100 K": 0.408, "150 K": 0.548, "200 K": 0.651, "250 K": 0.724, "300 K": 0.775, "400 K": 0.839, "500 K": 0.875, "600 K": 0.896}, "notes_on_the_results": {"cautions": ["In this cell, some interpolated modes away from Γ are imaginary, and are left out."]}}, "dielectric_response": {"method": "Perturbation theory in r²SCAN+rVV10 by our DFT code, on a shifted 2×2×2 mesh, with the ions' part from the harmonic modes at Γ. One soft mode can dominate that part in a cell.", "known_error": "These weren't themselves checked against measurements. In 356 oxide cells both constants were a median 2% above those of a method in VASP, whose static constant erred by about 25% against measured oxides. That one was 1.6 to 1.8 times too high for five of nine films with much La or Zr, and only 0.4 to 0.6 of the four highest measured constants, those of Nb₂O₅, SrTa₂O₆, LaLuO₃ and a bismuth borate.", "electronic_dielectric_constant": 4.35, "static_dielectric_constant": 25.5, "mean_born_charges_e": {"La": 4.21, "O": -2.51, "Ti": 4.29, "Y": 3.95}}, "run_times": ["r²SCAN+rVV10 relaxation, perturbation theory with a field and Allen–Feldman sums in our DFT code (99 atoms): 617 s on 16 vCPUs (AMD EPYC)."]}